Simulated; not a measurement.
{"formula": "SrCaW2O8", "space_group": "I-4m2", "property": "lattice thermal conductivity", "of": {"temperature_K": 600}, "method": {"name": "the phonons' Boltzmann equation with three-phonon, four-phonon and isotope scattering, and wave-like tunnelling between branches, on forces from r²SCAN", "program": "The DFT code, phono3py 4.13 and FourPhonon 1.3, with our own scripts for the force constants", "known_error": "In our tests near 300 K, some in PBEsol, crystals that were too anharmonic for this method or had imaginary modes came out at 0.3 to 4 times the measured value."}, "notes": ["Sr and Ca are ordered here on sites with like surroundings, over which a real sample may mix them at random. The conductivity is the ordered model's. Scattering by disorder is left out, so the disordered alloy's may be several times lower, above all where it mixes unlike masses.", "An element's sites are numbered in the order in which the structure lists them.", "Wavevectors q are in the reciprocal axes of the conventional cell.", "The values leave out spin–orbit coupling.", "The remaining notes are on the crystal's structure and ground state.", "In a wide-gap oxide of Ti, V, Nb, Ta, Mo or W, the gap in r²SCAN is typically 0 to 15% below the measured edge of absorption, by our tests."], "caution": "Some of these results are doubtful; see the notes after them.", "structure": {"cell": {"a": 7.539, "c": 6.753}, "sites": [["Sr", "2a", 0, 0, 0], ["Ca", "2c", 0, 0.5, 0.25], ["W", "2b", 0, 0, 0.5], ["W", "2d", 0, 0.5, 0.75], ["O", "8i", 0.1882, 0, 0.6594], ["O", "8i", 0.3168, 0, 0.0849]], "relaxed_in": "r²SCAN", "starting_structure": "a calculated one from the Alexandria database"}, "values": {"conductivity_W_per_m_K": null}, "ground_state": {"method": "r²SCAN", "program": "dft", "energy_above_hull_meV_per_atom": 63, "magnetic_order": "none"}, "notes_on_the_results": {"notes": ["The conductivity isn't settled, since at 600 K the calculated widths of its phonons are on average 29.7% of their frequencies, counting none as over 100%, and we trust this perturbation theory only up to 8%. Without four-phonon scattering, whose calculated rates are unsure once they are so high, the mean width would be 10.9%. The fitted force constants give no imaginary phonon.", "The solution itself came to 0.84 W/(m K), as a mean over directions. That and the figures below may be far off, and count as no values. In our tests, crystals that were too anharmonic mostly came out at 0.4 to 0.9 times their measured conductivities, but CuI at 4 times. The force constants were fitted to the forces in 118 randomly displaced supercells, with Born charges found by perturbation theory with r²SCAN.", "By direction, the solution came to 0.85 W/(m K) in the plane of a and b, and 0.84 along c.", "The heat capacity is 2.37 MJ/(m³ K). In displacements as large as classical thermal motion's, the cubic forces are 20% of the harmonic ones. The strongest bonds set that figure, which says little of a loosely held atom. Over all the modes, most of which carry little heat, the phonons' widths are on average 29.7% of their frequencies, and would be 10.9% without four-phonon scattering. Four-phonon collisions make 46% of the scattering of those that carry the heat.", "Half of the heat is carried by phonons below 42 cm⁻¹, and nine tenths below 211, in a spectrum that reaches 982 and whose widest gap runs from 397 to 824. Half is carried by free paths of over 4.2 nm, in modes that hold 0.74% of the heat capacity. Half is carried by phonons that are faster than 2.4 km/s, and half by those that live longer than 1.5 ps. These medians follow whichever modes still carry the heat, so more scattering can raise them.", "By frequency, in steps of 50 cm⁻¹ from zero, the shares of the heat are 68, 12, 5, 3, 2, 2 and 4%, with 4% above 350. By branch, counted from the lowest at each wavevector, the first 6 carry 31, 26, 18, 1, 1 and 2%, and the other 30 together 21%.", "These are the 8 modes with the largest shares of the heat on this mesh of 686 wavevectors, each with its number of equivalent wavevectors, its frequency, speed and lifetime, and their joint share: branch 3 at q = (1/7, 0, 1/7), ×8, 44 cm⁻¹, 4.4 km/s, 2.2 ps, 5.5%; branch 2 at q = (1/7, 0, 0), ×4, 14 cm⁻¹, 2.1 km/s, 15 ps, 4.7%; branch 3 at q = (1/7, 0, 0), ×4, 31 cm⁻¹, 4.7 km/s, 2.4 ps, 3.5%; branch 1 at q = (1/7, 0, 0), ×4, 7 cm⁻¹, 1.2 km/s, 30 ps, 2.9%; branch 1 at q = (2/7, 1/7, 1/7), ×16, 34 cm⁻¹, 2.7 km/s, 1.9 ps, 2.6%; branch 2 at q = (1/7, 0, 1/7), ×8, 29 cm⁻¹, 2.9 km/s, 2.4 ps, 2.6%; branch 3 at q = (1/7, 1/7, 1/7), ×8, 48 cm⁻¹, 4.1 km/s, 1.4 ps, 2.5%; branch 1 at q = (1/7, 0, 1/7), ×8, 16 cm⁻¹, 1.8 km/s, 6.0 ps, 2.5%. The modes nearest Γ also stand for the longer waves that the mesh misses, so their shares, and those of the lowest frequencies, depend on the mesh. The four-phonon rates are sampled at random, so the lifetime and share of a mode that is scattered mostly that way can be far off.", "It would be 45% higher without four-phonon scattering, the same with one isotope of each element, and the same by relaxation times, which treat every collision as resisting the flow. Tunnelling between modes gives 62% of it, or 0.53 W/(m K), which is left out of the shares of the heat above. Our own correction for the longest sound waves, which phono3py's mesh samples poorly, gives 5% of the conductivity. In grains of 100 nm, whose walls scatter every phonon, it is 0.82 W/(m K), or 98% as much. That includes 0.53 W/(m K) of tunnelling, which was calculated again with the walls' scattering added to the modes' widths. Of the heat in those grains, tunnelling aside, half is carried below 42 cm⁻¹ and nine tenths below 274, and the lowest three branches carry 73%. Tunnelling isn't calculated again for the mean values without four-phonon scattering and with one isotope of each element, but is held at 0.53 W/(m K).", "By the fitted force constants, the lowest optical mode at Γ is 58 cm⁻¹, moving the atoms mostly perpendicular to c, with 100% of its kinetic energy on O (73% on O2 and 27% on O1); and the lowest mode of the waves that double the cell, at the zone-boundary point q = (0, 0, 1), is 35 cm⁻¹, moving the atoms mostly perpendicular to c, with 62% of its kinetic energy on W (37% on W2 and 25% on W1), 18% on O (11% on O2) and 14% on Sr. Under 40 cm⁻¹ the fit can be off by tens of cm⁻¹, and can hide a weak instability. A mode can be low because its atoms are heavy, so these shares needn't show which atom is held most loosely.", "At 600 K its phonons are strongly damped. Heat then also shifts their frequencies, which is left out, and can change the value by a third or more. The widths and the four-phonon share may be too high, and the conductivity too low, since the crystal has stiff bonds, with phonons up to 982 cm⁻¹, and where such bonds swing, as in a molecular ion, this method can overstate four-phonon scattering.", "A separate calculation of its harmonic spectrum, by frozen waves, found no imaginary mode at its own wavevectors."]}, "run_times": {"this_property": ["Drawing of randomly displaced supercells: 2 s on 4 vCPUs (Intel Xeon).", "r²SCAN single point, 90 runs: from 14 s (36 atoms, 4 k-points) to 34 s (36 atoms, 12 k-points) on 4 vCPUs (Intel Xeon), summing to 38 min.", "r²SCAN single point, 32 runs: from 7 s (48 atoms, 2×2×2 k-mesh) to 16 s (60 atoms, 2×2×2 k-mesh) on 16 vCPUs (Intel Xeon), summing to 6.1 min.", "r²SCAN DFPT permittivity and Born charges with their ground state (12 atoms, 45 k-points, further k-points of its own for the field's response): 36 s on 4 vCPUs (Intel Xeon).", "phono3py and FourPhonon, phonon Boltzmann transport with three-phonon scattering and randomly sampled four-phonon processes, after a fit of force constants to given forces (12 atoms, 686 three-phonon q-points): 2.9 min on 16 vCPUs (AMD EPYC).", "Together these used 5.0 vCPU-hours."]}}